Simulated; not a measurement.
{"formula": "Ba5Sb2O2", "space_group": "P4/mmm", "property": "effective masses", "method": {"name": "r²SCAN+rVV10 without spin–orbit coupling or phonons, as the bare bands' conductivity masses, averaged over each edge's carriers at 300 K", "program": "The DFT code and BoltzTraP2 26.3.1", "known_error": "In our tests against HSE06 with spin–orbit coupling, r²SCAN's mean masses were 8% off for the electrons of 12 semiconductors and 13% off for the holes of nine, which were mostly too light."}, "notes": ["A carrier's mass is the harmonic mean over directions.", "The distance to the next band is the least at one k-point, among the states within 0.1 eV of the edge.", "Spin–orbit coupling on its heavy atoms can change the masses markedly.", "Spin–orbit coupling splits a degenerate valence top, and can make the holes' density-of-states mass lighter.", "The remaining notes are on the crystal's structure and ground state.", "Without spin–orbit coupling, a narrow gap in r²SCAN+rVV10 of a compound of Sb, Te, Hg or Tl can be too wide as well as too narrow.", "With spin–orbit coupling a gap in r²SCAN+rVV10 is usually too narrow, so it needn't be nearer the real one than the gap without."], "structure": {"cell": {"a": 5.334, "c": 10.475}, "sites": [["Ba", "1a", 0, 0, 0], ["Ba", "4i", 0, 0.5, 0.2817], ["Sb", "1c", 0.5, 0.5, 0], ["Sb", "1d", 0.5, 0.5, 0.5], ["O", "2g", 0, 0, 0.2432]], "relaxed_in": "r²SCAN+rVV10", "starting_structure": "a calculated one from the Alexandria database"}, "values": {"electron_mass_mₑ": 0.3, "electron_masses_by_direction_mₑ": {"in the ab plane": 0.46, "along c": 0.17}, "electron_density_of_states_mass_mₑ": 0.3, "effective_density_of_conduction_states_at_300_K_per_cm3": 4.1e+18, "conduction_bottom_at": "Γ", "distance_to_the_next_conduction_band_eV": 0.54, "hole_mass_mₑ": 0.34, "hole_masses_by_direction_mₑ": {"in the ab plane": 0.28, "along c": 0.61}, "hole_density_of_states_mass_mₑ": 0.58, "effective_density_of_valence_states_at_300_K_per_cm3": 1.1e+19, "valence_top_at": "Γ", "distance_to_the_next_valence_band_eV": 0.0}, "ground_state": {"method": "r²SCAN+rVV10", "program": "dft", "energy_above_hull_meV_per_atom": 42, "magnetic_order": "none"}, "notes_on_the_results": {"notes": ["Two bands meet at the valence top."]}, "run_times": {"this_property": ["r²SCAN+rVV10 single point with band energies (9 atoms, 72 k-points, bands at 30 k-points): 14 s on 4 vCPUs (AMD EPYC).", "r²SCAN+rVV10 single point with band energies, 5 runs (9 atoms, 72 k-points): from 9 s to 14 s (both of those: bands at 320 k-points) on 16 vCPUs (AMD EPYC), summing to 54 s.", "BoltzTraP2, band interpolation and Boltzmann transport (9 atoms, 4 bands, 309 irreducible k-points): 10 s on 4 vCPUs (AMD EPYC).", "Together these used 16 vCPU-minutes."]}}